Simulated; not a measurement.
{"formula": "Ca2(SO3)2·H2O", "space_group": "Pbcn", "property": "electronic permittivity and Born charges", "method": {"name": "HSE06 perturbation theory, with the ions held, on the structure from r²SCAN", "program": "dft", "known_error": "In our tests of HSE06 on 19 crystals without moments, the electronic permittivity was typically 2% from the measured one, and at worst 35% too low, but no tested crystal was molecular or hydrogen-bonded."}, "notes": ["The indices and the reflectance, at normal incidence, hold well below the gap and above the vibrations, and the polarisability is by Clausius and Mossotti's relation. A single permittivity is a mean over directions, and the single index and the reflectance follow from the mean electronic permittivity. The principal indices are listed lowest first, and the birefringence is their spread.", "Tensors have x along a and y in the plane of a and b, and a Born tensor is that of the atom at its site's listed position, with a row for each direction of the field. An element's sites are numbered in the structure's order.", "The structure's stability wasn't tested in HSE06.", "The remaining notes are on the crystal's structure and ground state.", "The gap in r²SCAN is typically 20 to 30% too narrow, by our tests."], "values": {"electronic_permittivity": 2.59, "refractive_index": 1.61, "principal_refractive_indices": [1.596, 1.597, 1.63], "birefringence": 0.034, "reflectance_below_the_gap": 0.054, "electronic_polarisability_Å3_per_formula_unit": 13.9, "electronic_permittivity_tensor": [[2.55, 0, 0], [0, 2.55, 0], [0, 0, 2.66]], "born_charges_e": [{"site": "Ca", "mean": 2.5, "tensor": [[2.46, 0.07, -0.02], [0.05, 2.43, -0.08], [-0.04, -0.14, 2.61]]}, {"site": "H", "mean": 0.59, "tensor": [[0.52, 0.25, 0.18], [0.29, 0.78, 0.32], [0.15, 0.24, 0.47]]}, {"site": "S", "mean": 2.35, "tensor": [[2.39, 0.6, -0.1], [0.56, 1.76, 0.14], [-0.05, 0.09, 2.9]]}, {"site": "O1", "mean": -1.22, "tensor": [[-1.18, 0, -0.14], [0, -1.43, 0], [-0.08, 0, -1.06]]}, {"site": "O2", "mean": -1.61, "tensor": [[-1.7, -1.06, 0.06], [-0.61, -1.96, 0.19], [0.01, 0.26, -1.17]]}, {"site": "O3", "mean": -1.6, "tensor": [[-1.51, 0.12, 0.7], [-0.07, -1.17, -0.06], [0.91, -0.47, -2.11]]}, {"site": "O4", "mean": -1.62, "tensor": [[-1.57, -0.07, -0.78], [-0.31, -1.13, -0.16], [-1.0, 0.24, -2.17]]}]}, "structure": {"cell": {"a": 10.741, "b": 6.376, "c": 9.866}, "sites": [["Ca", "8d", 0.1442, 0.0204, 0.1295], ["H", "8d", 0.0463, 0.3576, 0.309], ["S", "8d", 0.1302, 0.3347, 0.8818], ["O", "4c", 0, 0.2612, 0.25], ["O", "8d", 0.0506, 0.1377, 0.9022], ["O", "8d", 0.2105, 0.283, 0.7587], ["O", "8d", 0.2164, 0.327, 0.0043]], "relaxed_in": "r²SCAN", "starting_structure": "a measured one from the Crystallography Open Database"}, "ground_state": {"method": "r²SCAN", "program": "dft", "energy_above_hull_meV_per_atom": 62, "magnetic_order": "none"}, "run_times": {"this_property": ["HSE06 single point (52 atoms, 4 k-points): 26 s on 16 vCPUs (Intel Xeon).", "HSE06 DFPT permittivity and Born charges with their ground state (52 atoms, 4 k-points, further k-points of its own for the field's response): 3.1 min on 16 vCPUs (Intel Xeon).", "Together these used 57 vCPU-minutes."]}}